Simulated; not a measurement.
{"material": "amorphous Si₆₃N₃₇ at 2.482 g/cm³", "nominal_atomic_percent": {"N": 37.0, "Si": 63.0}, "how_its_cells_were_made": "Learned potentials (NEPs) cooled 6 melts of about 100 atoms (starting temperature 3300 to 3900 K) at 5.8 to 25 K/ps, at the stated density. Of several coolings of each, the amorphous one of lowest energy was annealed by the learned potential PET-MAD. The amorphous ones were 6 from NEP89. VASP, in r²SCAN+rVV10 without spin, then relaxed each glass's atoms at 0 K. Springs hindered gas molecules from forming while it was hot. The density is an input. So fast a quench leaves far more dangling bonds than a real film has, and the composition may really crystallise or unmix.", "cell": "Number 3 of 6. One cell's values scatter about the glass's.", "atoms_in_the_cell": {"N": 36, "Si": 62}, "structure": {"method": "A learned potential's quench, last relaxed in r²SCAN+rVV10 by our DFT code.", "cubic_cell_side_angstrom": 11.453, "positions_angstrom": {"N": [[7.97, 6.27, 7.46], [10.45, 7.44, 6.27], [3.21, 5.14, 9.36], [5.22, 5.36, 1.65], [2.79, 9.28, 7.1], [7.89, 8.81, 6.21], [4.42, 5.39, 4.4], [9.68, 8.4, 8.41], [7.16, 9.9, 2.05], [0.1, 10.09, 7.04], [5.61, 7.34, 6.21], [2.57, 11.08, 5.6], [4.87, 8.17, 2.12], [2.17, 7.05, 11.06], [3.09, 6.42, 6.78], [2.07, 4.49, 0.46], [3.44, 8.2, 4.58], [1.78, 0.51, 8.31], [0.17, 6.47, 1.5], [1.8, 2.72, 9.53], [0.42, 5.31, 9.91], [8.26, 8.99, 10.78], [4.63, 10.78, 3.18], [10.96, 7.92, 10.77], [9.08, 6.15, 9.93], [7.39, 7.16, 1.35], [9.57, 3.91, 8.92], [5.18, 7.14, 10.91], [2.77, 6.47, 2.38], [1.04, 7.72, 8.43], [9.73, 8.66, 1.78], [5.45, 4.96, 7.56], [3.82, 7.81, 9.02], [5.28, 10.06, 5.82], [6.34, 9.15, 8.59], [7.05, 5.04, 5.2]], "Si": [[3.9, 1.79, 0.88], [10.27, 6.83, 4.64], [1.81, 0.54, 4.38], [5.25, 1.83, 9.18], [11.19, 8.45, 7.53], [6.75, 1.77, 7.34], [1.75, 10.68, 7.13], [8.56, 5.27, 4.35], [3.56, 9.64, 5.61], [8.13, 8.75, 1.11], [0.22, 0.1, 11.25], [6.36, 3.81, 8.54], [6.52, 5.93, 6.6], [8.7, 1.44, 2.6], [2.5, 11.21, 0.44], [6.42, 4.16, 2.11], [1.87, 4.32, 10.16], [3.84, 5.18, 2.75], [1.61, 9.49, 1.85], [6.35, 0.62, 10.83], [4.68, 10.46, 11.24], [0.22, 10.73, 3.25], [8.89, 7.66, 7.06], [9.48, 3.98, 0.81], [2.66, 7.77, 7.8], [5.23, 2.09, 5.5], [5.66, 6.96, 1.12], [6.23, 8.9, 6.74], [10.62, 2.0, 6.12], [8.29, 5.13, 8.76], [3.48, 0.57, 2.71], [10.11, 8.9, 3.5], [7.51, 2.42, 0.83], [3.27, 8.08, 2.84], [4.12, 6.82, 5.42], [1.25, 2.64, 5.22], [5.61, 11.29, 4.58], [2.5, 3.43, 1.77], [1.79, 6.12, 1.02], [0.37, 3.23, 3.08], [5.76, 4.17, 4.42], [0.77, 7.03, 9.99], [5.14, 8.59, 9.77], [5.41, 9.8, 1.92], [10.93, 1.08, 1.82], [2.93, 1.85, 8.47], [10.25, 4.86, 10.23], [7.51, 10.18, 9.6], [8.26, 5.74, 1.96], [7.64, 10.98, 3.42], [3.21, 2.97, 6.49], [3.69, 5.01, 7.64], [8.77, 9.86, 5.1], [0.6, 1.43, 9.37], [9.62, 3.0, 4.16], [10.01, 2.31, 8.38], [3.66, 6.62, 10.21], [8.58, 0.36, 8.1], [10.84, 5.37, 2.59], [10.2, 11.12, 6.45], [11.21, 8.13, 1.01], [9.41, 7.87, 10.02]]}}, "density": {"method": "It's an input.", "g_per_cm3": 2.48}, "pressure": {"method": "The static pressure at that density, in r²SCAN+rVV10 by our DFT code.", "known_error": "It was within 1.5 GPa of VASP's in 19 films. It depends on the quench, and isn't a prediction of a deposited film's stress.", "gpa": -3.8}, "thermal_conductivity": {"method": "Calculated by the harmonic theory of Allen and Feldman, in r²SCAN+rVV10 without spin, by our plane-wave PAW DFT code. That relaxed the cell's atoms again at its volume, to 0.003 eV/Å, and found its force constants by perturbation theory, at 500 eV and the k-point (¼, ¼, ¼). They were interpolated to 4×4×4 wavevectors, with the long-ranged forces of the Born charges. A mode's diffusivity sums its couplings to the others by the heat flux, and we gave that sum's delta function a Gaussian's standard deviation of 1.4 meV, which is four spacings of the lower half of the modes. The modes have Bose–Einstein statistics, and the structure is frozen at every temperature. Anharmonicity, the long free paths of sound waves, any electrons' heat and a film's interfaces are left out.", "known_error": "It failed its check, and can read far too low. For 17 films of silicon nitride, silicon and carbon at room temperature, it gave a median 0.7 of the measured value, and 0.4 to 1.0 for eight in ten. It told them apart no better than one constant does. Hydrogenated silicon came out at a third of the measured value, and a bulk diamond-like carbon at under a tenth. Three carbon films read 0.8 to 1.5 at room temperature, and 0.4 to 0.9 at 100 K.", "cautions": ["Some of these results are doubtful; see the notes after them."], "at_300_k_w_per_m_k": 0.895, "along_x_y_and_z_at_300_k_w_per_m_k": [1.01, 0.793, 0.881], "by_temperature_w_per_m_k": {"100 K": 0.416, "150 K": 0.613, "200 K": 0.745, "250 K": 0.834, "300 K": 0.895, "400 K": 0.97, "500 K": 1.01, "600 K": 1.04}, "notes_on_the_results": {"cautions": ["In this cell, halving or doubling the Gaussian changes the value at 100 K by 14%."]}}, "dielectric_response": {"method": "Perturbation theory in r²SCAN+rVV10 by our DFT code, on a shifted 2×2×2 mesh, with the ions' part from the harmonic modes at Γ. One soft mode can dominate that part in a cell.", "known_error": "These weren't checked against measurements, and defect levels in a quenched cell's gap can inflate them. In 16 cells the electronic constant was a median 7% above that of a method in VASP, and the static one 11%. In this cell, the program warned that the k-points may be too few for this response.", "electronic_dielectric_constant": 10.2, "static_dielectric_constant": 14.1, "mean_born_charges_e": {"N": -3.07, "Si": 1.78}}, "run_times": ["r²SCAN+rVV10 relaxation, perturbation theory with a field and Allen–Feldman sums in our DFT code (98 atoms): 799 s on 16 vCPUs (AMD EPYC)."]}